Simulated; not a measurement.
{"formula": "ZnIn3AsTe4", "space_group": "P1", "property": "Pockels effect", "method": {"name": "r²SCAN perturbation theory for χ⁽²⁾, the Raman tensors and the Born charges, and r²SCAN+rVV10 finite displacements for the vibrations at Γ, in a clamped cell at 0 K and at low optical frequency", "program": "The DFT code, with our own scripts for combining those by Veithen, Gonze and Ghosez's formula", "known_error": "In our tests on three crystals whose gaps in r²SCAN are under 1.5 eV, CdSe's r was 0.9 times the measured one, GaAs's 1.4 times, and CuCl's had the wrong sign."}, "notes": ["r is in Voigt's notation, with x along a and y in the plane of a and b. Symmetry gives the entries that aren't listed, and all change sign in the inverted crystal.", "Each largest value is over all polarisations of the light and directions of the field. The field's sense, which isn't given, is the one that makes r positive, and its parts' signs follow that.", "A field E changes the refractive index n by −n³rE/2.", "The electrons' and the ions' parts are given for the six largest entries only.", "The values leave out spin–orbit coupling.", "The remaining notes are on the crystal's structure and ground state.", "Without spin–orbit coupling, a narrow gap in r²SCAN+rVV10 of a compound of Sb, Te, Hg or Tl can be too wide as well as too narrow.", "With spin–orbit coupling a gap in r²SCAN+rVV10 is usually too narrow, so it needn't be nearer the real one than the gap without."], "structure": {"cell": {"a": 6.144, "b": 7.514, "c": 7.537, "alpha": 80.52, "beta": 65.92, "gamma": 65.89}, "sites": [["Zn", "1a", 0, 0, 0], ["In", "1a", 0.2187, 0.3897, 0.1859], ["In", "1a", 0.6089, 0.192, 0.6133], ["In", "1a", 0.7928, 0.5871, 0.8097], ["As", "1a", 0.6764, 0.2766, 0.9063], ["Te", "1a", 0.085, 0.062, 0.2972], ["Te", "1a", 0.2682, 0.5254, 0.493], ["Te", "1a", 0.4283, 0.8893, 0.685], ["Te", "1a", 0.8185, 0.7157, 0.127]], "relaxed_in": "r²SCAN+rVV10", "starting_structure": "a guess, made by putting other elements into another crystal's structure, and relaxing or resizing it with learned potentials"}, "values": {"largest_r_pm_per_V": 6.31, "largest_n3r_pm_per_V": 180, "largest_n3r_over_the_permittivity_along_the_field_pm_per_V": 14.5, "of_the_largest_r": {"light_polarised": "at θ = 42° from z and φ = 156° from x", "field": "at θ = 36° from z and φ = 163° from x", "electrons_part_pm_per_V": 5.99, "ions_part_pm_per_V": 0.32, "clamped_permittivity_along_the_field": 12.4, "vibrations_that_give_most": [{"frequency_cm-1": 62, "part_pm_per_V": 0.55, "kinetic_energy": "54% on Te and 33% on In"}, {"frequency_cm-1": 161, "part_pm_per_V": -0.43, "kinetic_energy": "53% on In and 44% on Te"}, {"frequency_cm-1": 155, "part_pm_per_V": 0.34, "kinetic_energy": "38% on Te, 34% on In and 27% on Zn"}]}, "of_the_largest_n3r": {"light_polarised": "at θ = 41° from z and φ = 26° from x", "field": "at θ = 37° from z and φ = 22° from x", "refractive_index": 3.061, "r_pm_per_V": 6.28, "electrons_part_pm_per_V": 6.14, "ions_part_pm_per_V": 0.14, "vibrations_that_give_most": [{"frequency_cm-1": 69, "part_pm_per_V": 0.38, "kinetic_energy": "47% on In and 36% on Te"}, {"frequency_cm-1": 170, "part_pm_per_V": -0.25, "kinetic_energy": "46% on In, 33% on Te and 21% on Zn"}]}, "r_pm_per_V": {"r53": -4.46, "r31": -4.29, "r62": 3.76, "r21": 3.6, "r63": -3.14, "r41": -2.97, "r52": -2.79, "r11": -0.37, "r32": -0.22, "r13": 0.22, "r43": -0.2, "r51": 0.15, "r12": -0.14, "r23": 0.13, "r61": -0.12, "r42": -0.07, "r22": -0.03, "r33": 0.0}, "electrons_parts_pm_per_V": {"r53": -4.19, "r31": -4.24, "r62": 3.85, "r21": 3.83, "r63": -3.02, "r41": -3.05}, "ions_parts_pm_per_V": {"r53": -0.27, "r31": -0.05, "r62": -0.09, "r21": -0.23, "r63": -0.12, "r41": 0.09}, "refractive_indices_for_light_polarised": {"at θ = 7° from z and φ = 163° from x": 3.049, "at θ = 83° from z and φ = −25° from x": 3.065, "at θ = 89° from z and φ = 65° from x": 3.079}}, "ground_state": {"method": "r²SCAN+rVV10", "program": "dft", "energy_above_hull_meV_per_atom": 1, "magnetic_order": "none"}, "notes_on_the_results": {"notes": ["The electrons' response keeps r²SCAN's own gap, which is about 1.2 eV on its k-mesh, though a mesh can miss the band edges. The cell is clamped, as above its acoustic resonances, so the part that a piezoelectric strain adds is left out.", "The ratio of n³r to the clamped permittivity along the field is largest for about the same light and field as r."]}, "run_times": {"this_property": ["r²SCAN DFPT Raman tensors and χ⁽²⁾ with their ground state (9 atoms, 36 k-points, 441-point k-mesh for the density and further k-points of its own for the field's response): 1.7 h on 16 vCPUs (Intel Xeon).", "r²SCAN+rVV10 finite-difference Γ-point phonons with their ground state (9 atoms, 80 k-points): 7.0 min on 16 vCPUs (Intel Xeon).", "r²SCAN DFPT permittivity and Born charges with their ground state (9 atoms, 80 k-points, 252-point k-mesh for the density and further k-points of its own for the field's response): 7.3 min on 16 vCPUs (Intel Xeon).", "Together these used 31 vCPU-hours."]}}